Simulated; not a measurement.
{"formula": "Ca2PdAs", "space_group": "P2_1/m", "property": "Bader charges", "method": {"name": "r²SCAN, with Bader's analysis of the density", "program": "our DFT code", "known_error": "In our tests on over 100 crystals, our DFT code's and VASP's mean charges of an element differed by 0.01 e in the median, and by about 0.3 e at most, in perchlorates, where our DFT code's match a calculation with all the electrons."}, "notes": ["A Bader charge is not an oxidation state: in a salt it's usually smaller, and in an alloy it also counts how the atoms share the space.", "Our own script averages the atoms' charges, and gives any maximum of the density on a bond between two like atoms of a non-metal or metalloid to those atoms.", "Electrons between the atoms, as in an electride, count as an atom's unless the density has a maximum there."], "structure": {"cell": {"a": 5.732, "b": 4.429, "c": 7.997, "beta": 109.26}, "sites": [["Ca", "2e", 0.2014, 0.25, 0.422], ["Ca", "2e", 0.7111, 0.25, 0.933], ["Pd", "2e", 0.1616, 0.25, 0.7834], ["As", "2e", 0.6475, 0.25, 0.2942]], "relaxed_in": "r²SCAN", "starting_structure": "a calculated one from the Alexandria database"}, "values": {"mean_charges_e": {"Ca": 1.37, "Pd": -1.25, "As": -1.49}, "mean_basin_volumes_Å3": {"Ca": 14.9, "Pd": 32.1, "As": 34.0}}, "ground_state": {"method": "r²SCAN", "program": "our DFT code", "energy_above_hull_meV_per_atom": 136, "magnetic_order": "none"}, "run_times": {"this_property": ["Our DFT code, r²SCAN single point with Bader charges (8 atoms, 480 k-points): 12 s on 16 vCPUs (AMD EPYC)."]}}